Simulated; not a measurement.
{"formula": "AgGaSe2", "space_group": "I-42d", "property": "point defect", "of": {"defect": "Tm on Ag's site"}, "method": {"name": "HSE06 supercell at one k-point, with the atoms held where r²SCAN left them after a search in PBEsol, and corrected for its size, with the 4f electrons of Tm held in the core, as many as Tm³⁺ has", "program": "VASP 6.6.1, with our DFT code for the band gap and the permittivities, and pydefect 0.10.1 for the correction", "known_error": "This sort of defect wasn't checked systematically, but donors' levels deeper than 0.1 eV were 0.3 eV from measured ones on average, and anion vacancies' 0.5 eV; any level at which the 4f shell of Tm gains or loses an electron is missing, and so is any charge that needs one."}, "notes": ["Charges from +2 to 0 were calculated, in a supercell of 48 atoms whose images lie 11.0 Å apart. There, at one mean-value k-point, away from Γ, VASP relaxed eight defect structures with PBEsol, and then, with r²SCAN, the best at each charge that the defect held. A relaxation stops, often at its first step in the second functional, once it is predicted to gain under 4 meV more in the first or 8 meV in the second, and that gain is counted. One that runs out of steps may have up to 50 meV left. The size correction (after Kumagai and Oba) uses a static permittivity of 10.6.", "Only the nearest neighbours are listed, so longer bonds may be left out.", "A shallow level's depth isn't the hybrid's own, since the model takes its mass and permittivity from the study in r²SCAN.", "The remaining notes are on the crystal's structure and ground state.", "r²SCAN puts Cu's and Ag's filled d levels too high, so such a compound's gap is typically 0.6 to 1.1 eV too narrow, and can close."], "caution": "Some of these results are doubtful; see the notes after them.", "values": {"host_band_gap_eV": 1.4, "stable_charges": [2, 1, 0], "further_charges_may_be_stable": true, "transition_levels": [{"charges": "+2/+1", "above_valence_band_eV": 1.34, "below_conduction_band_eV": 0.06, "kind": "shallow donor"}, {"charges": "+1/0", "above_valence_band_eV": 1.39, "below_conduction_band_eV": 0.01, "kind": "shallow donor"}]}, "structure": {"cell": {"a": 6.016, "c": 10.995}, "sites": [["Ag", "4a", 0, 0, 0], ["Ga", "4b", 0, 0, 0.5], ["Se", "8d", 0.2823, 0.25, 0.125]], "relaxed_in": "r²SCAN", "starting_structure": "a measured one from the Crystallography Open Database"}, "ground_state": {"method": "r²SCAN", "program": "our DFT code", "energy_above_hull_meV_per_atom": 0, "magnetic_order": "none"}, "notes_on_the_results": {"notes": ["VASP then ran HSE06 on two of the defect's structures and on the perfect cell, with the atoms held. Those are the states that were stable in r²SCAN or might become so, and the hybrid hasn't tested any other charge. The valence-band top is the perfect cell's highest level, moved by r²SCAN's step from its k-point to the true top, and the gap of 1.4 eV is HSE06's by our DFT code.", "As the Fermi level rises through the gap, the defect's charge goes from +2 to +1, then 0. (+2/+1) is shallow: no deeper state of its electron was found, and a hydrogen-like model with a calculated band mass of 0.12 free-electron masses binds it by roughly 0.057 eV. (+1/0) is shallow: no deeper state of its electron was found, and a hydrogen-like model with a calculated band mass of 0.12 free-electron masses binds it by roughly 0.014 eV. No negative state was found to be stable in the gap.", "Counting from the valence-band top, the study from r²SCAN's energies, in the same gap, has (+2/+1) shallow, about 0.057 eV from the conduction-band bottom by a hydrogen-like model; (+1/0) shallow, about 0.014 eV from the conduction-band bottom by a hydrogen-like model.", "At a charge of +2, it has 4 Se at 2.72 Å, where Ag had 4 Se at 2.65 Å.", "The 4f electrons of Tm are held in the core, so any band edge, level or trapping that they would bring is left out. No run was made at a negative charge, since the search stops where PBEsol shows no level of the defect's own for more electrons, so such a state isn't ruled out."]}, "run_times": {"this_property": ["Our DFT code, r²SCAN single point (8 atoms, 75 k-points): 5 s on 4 vCPUs (Intel Xeon 6975P-C).", "Our DFT code, HSE06 single point with band energies (8 atoms, 75 k-points, bands at 2 k-points): 47 s on 16 vCPUs (AMD EPYC).", "Our DFT code, r²SCAN single point with band energies (8 atoms, 5×5×5 k-mesh, bands at 4 k-points): 12 s on 4 vCPUs (AMD EPYC).", "Our DFT code, r²SCAN DFPT Γ-point phonons, permittivity and Born charges with their ground state (8 atoms, 5×5×5 k-mesh, 5×5×5 k-mesh for the density and further k-points of its own for the field's response): 45 s on 16 vCPUs (AMD EPYC).", "pydefect, finite-size charge corrections, 7 runs: 1 to 3 s each on 4 vCPUs, summing to 16 s.", "Its runs, timed or not, include those on the perfect crystal, and the semilocal search for the defect's structures."]}}